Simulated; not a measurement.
{"subject": "A step of wet etching: the Si–O bond of Si(OH)–O at a corner of the cube Si₈O₁₂, whose other corners bear H, attacked in water by F⁻, with 3 further water molecules", "context": "The cluster is a free molecule that stands for one site of SiO₂, with no lattice to hold it. The etchant is met in ammonium fluoride and buffered HF. Clusters and etchants are crossed systematically, so this needn't be a workable etch, and one step's rate isn't a film's etch rate.", "cluster_smiles": "O[Si:1]12O[SiH]3O[SiH]4O[SiH]5O[SiH](O3)O[SiH](O[SiH](O5)O[SiH](O4)O1)[O:2]2", "etchant_smiles": "[F-:3]", "numbered_atoms": "1 is the centre, 2 leaves it, and 3 or an atom like it attacks. Protons on N, O, S and halogens are free to move, so the names are of the starting forms.", "total_charge": -1, "method": {"search": "A learned potential (OrbMol-v2), with a correction for the solvent that we fitted to DFT, searched at random for the complexes, intermediates and saddles, with protons passing directly or by way of the other molecules. It kept only paths on which the named etchant breaks the named bond, though a water may bind the centre too, and which leave the cluster's other bonds whole. So an attack by another of the molecules, on another bond or on a capping group may be faster. Most of that search ran on a quicker network that we taught to copy the potential, which then refined the lowest. All structures are closed shells, so no path by way of radicals, or of the solid's own electrons and holes, was searched.", "structures_and_vibrations": "B3LYP-D4 in PySCF, in a C-PCM continuum of water with SMD's radii (but at least 2 Å for metals), then converged the lowest candidates, followed each saddle downhill to both its ends by relaxations in short steps, and gave the vibrations, by differences of its forces. Its basis is def2-SVP on H to F, and def2-TZVP on heavier atoms without the main groups' f functions, with diffuse functions on N, chalcogens and halogens. Every structure, vibration and energy here is from DFT or beyond. ", "energies": "Final energies are single points by PySCF, in the def2-TZVPD basis with density fitting, in SMD's continuum of water at 25 °C, with SMD18's radii for Br and I and at least 2 Å for each metal. Elements past Kr have def2's scalar-relativistic core potentials, and there is no other relativity, no spin–orbit coupling and no counterpoise correction. The second continuum is C-PCM, with 1.2 times the van der Waals radii (1.32 Å for H, and at least 2.4 Å for metals) and no surface tensions. The values in a vacuum are on the same structures. There most ions with two or more negative charges don't bind their last electrons, which only the basis holds in.", "charges_and_bond_orders": "Charges, Wiberg's bond orders (both in intrinsic atomic orbitals) and frontier levels are ωB97M-V's in SMD. Atoms are numbered by their lines in that point's own structure, and angles are in degrees.", "free_energies": "A free energy adds to each method's energy the zero-point and thermal terms of a rigid rotor and harmonic oscillator, with Grimme's free-rotor entropy for soft modes, at 1 mol/L. Each state is the lowest arrangement that was found for it, with no symmetry number or entropy of conformers, so values are for one bond. Changes of conformer and of hydrogen bonds, the moves of protons away from an intermediate's centre or within the reactants' and products' complexes, and a metal's uptake of water are all taken to be fast.", "barriers_and_rates": "The barrier is the largest rise in free energy along the path, from the separate reactants, their complex, or any intermediate that is reached before that rise's top. B3LYP-D4, with estimated thermal terms, judges which minima off the path are so reached. But where such a minimum seemed deep enough to raise the barrier, and its way in lay within about 30 kJ/mol of that top, ωB97M-V at 25 °C settles it for all methods. Every method's barrier is along the path that is lowest by ωB97M-V, which needn't be its own lowest. Rates are Eyring's, with no tunnelling or recrossing. The continuum is that of pure water at 25 °C at every temperature, which is a rough stand-in for a hot or concentrated bath, and its own entropy is counted in the energy. Bringing molecules together costs a gas's entropy here, so a barrier from the separate reactants probably grows too fast with temperature, by roughly 15 kJ/mol in 100 K, and these rates give no reliable activation energy."}, "known_errors": "These calculations missed their check against measurements, in every method. On 31 measured rates of molecules in water, ωB97M-V's barriers are 13 kJ/mol (17%) off on average, which is over a hundredfold in rate. It orders 49 of 53 clearly different pairs of molecules' rates rightly, but its differences are about as far off as the measured ones are large. Against 19 etch rates of Si, Ge and their compounds, each taken as one site's barrier, it's 27 kJ/mol (30%) off, and orders only 16 of 21 clear pairs rightly, so it doesn't predict selectivities. Its 22 activation energies are 30 kJ/mol (51%) too low on average. No molecule tested an oxidation, fluoride's attack on Si, or any bond of Si or Ge but Si–O, and nothing tested HfO₂, ZrO₂, a low-k film or any III–V compound but AlN. For Si–O bonds, ωB97M-V's barriers are 13 kJ/mol (19%) too high on average for four methylsiloxanes with H₃O⁺ and OH⁻, but 30 (30%) too low against six etch rates of silica. In our own tests, three new searches in place of the one, with an earlier and less thorough way of following them up, moved 102 barriers by 4 kJ/mol (6%) on average, 13 of them by over 10, and by at most 26. Converging and vibrating the structures again in a triple-zeta basis on every atom moved 21 smaller cases' barriers by 1.2 kJ/mol (1.4%) on average, and by at most 4. The forces leave out the grid's response. Adding it, on a finer grid, moved 34 structures' free energies by 0.3 kJ/mol on average (0.4% of a typical barrier), and by at most 3.", "separate_reactants": {"about": "The zero of every level is the cluster alone at 1 mol/L, and the etchant together with its waters at 1 mol/L, each in the continuum.", "cluster": {"centre": "Si2", "centre's_charge": 1.97, "centre's_neighbours": [{"atoms": "Si2–O21", "group": "O(Si), which leaves", "length_ang": 1.622, "bond_order": 0.72, "charge": -1.01, "hydrogen_bonds_accepted": 0}, {"atoms": "Si2–O1", "group": "OH", "length_ang": 1.62, "bond_order": 0.79, "charge": -0.9, "hydrogen_bonds_accepted": 0, "angle_from_the_leaving_atom": 106}, {"atoms": "Si2–O3", "group": "O(Si)", "length_ang": 1.626, "bond_order": 0.71, "charge": -1.01, "hydrogen_bonds_accepted": 0, "angle_from_the_leaving_atom": 110}, {"atoms": "Si2–O20", "group": "O(Si)", "length_ang": 1.626, "bond_order": 0.71, "charge": -1.01, "hydrogen_bonds_accepted": 0, "angle_from_the_leaving_atom": 110}], "highest_filled_eV": -11.339, "lowest_empty_eV": 0.742}, "etchant_with_its_waters": {"molecules": "F⁻ + 3 H₂O", "highest_filled_eV": -11.043, "imaginary_modes_counted_as_real_per_cm": ["44i"]}}, "mechanism": "associative: the centre takes a new group, and the bond breaks afterwards", "lowest_path_found": [{"point": "the reactants' complex", "molecules": "Si₈H₈O₁₃ + F⁻ + 3 H₂O", "free_energy_at_25_C_kJ_per_mol": {"ωB97M-V": 19.8, "PBE0-D3(BJ)": 17.5, "r²SCAN-D4": 12.4, "LC-ωPBE-D3(BJ)": 23.6, "ωB97M-V in C-PCM": 18.2}, "energy_without_thermal_terms_by_ωB97M-V_kJ_per_mol": -54.3, "centre": "Si2", "centre's_charge": 1.95, "centre's_neighbours": [{"atoms": "Si2–O21", "group": "O(Si), which leaves", "length_ang": 1.634, "bond_order": 0.69, "charge": -1.01, "hydrogen_bonds_accepted": 0}, {"atoms": "Si2–O1", "group": "OH", "length_ang": 1.602, "bond_order": 0.84, "charge": -0.95, "hydrogen_bonds_accepted": 0, "angle_from_the_leaving_atom": 112}, {"atoms": "Si2–O3", "group": "O(Si)", "length_ang": 1.63, "bond_order": 0.69, "charge": -1.01, "hydrogen_bonds_accepted": 0, "angle_from_the_leaving_atom": 108}, {"atoms": "Si2–O20", "group": "O(Si)", "length_ang": 1.631, "bond_order": 0.71, "charge": -1.01, "hydrogen_bonds_accepted": 0, "angle_from_the_leaving_atom": 108}]}, {"point": "saddle 1", "what": "Between the two ends of its descents, Si2–F22 forms.", "unstable_mode_per_cm": "174i", "that_mode_mostly_changes": ["Si2–F22"], "free_energy_at_25_C_kJ_per_mol": {"ωB97M-V": 44.5, "PBE0-D3(BJ)": 51.6, "r²SCAN-D4": 41.6, "LC-ωPBE-D3(BJ)": 53.3, "ωB97M-V in C-PCM": 43.9}, "energy_without_thermal_terms_by_ωB97M-V_kJ_per_mol": -32.1, "centre": "Si2", "centre's_charge": 1.92, "centre's_neighbours": [{"atoms": "Si2–O21", "group": "O(Si), which leaves", "length_ang": 1.638, "bond_order": 0.68, "charge": -1.0, "hydrogen_bonds_accepted": 0}, {"atoms": "Si2–O1", "group": "OH", "length_ang": 1.64, "bond_order": 0.77, "charge": -0.9, "hydrogen_bonds_accepted": 0, "angle_from_the_leaving_atom": 119}, {"atoms": "Si2–O3", "group": "O(Si)", "length_ang": 1.674, "bond_order": 0.63, "charge": -1.02, "hydrogen_bonds_accepted": 0, "angle_from_the_leaving_atom": 101}, {"atoms": "Si2–O20", "group": "O(Si)", "length_ang": 1.636, "bond_order": 0.68, "charge": -1.0, "hydrogen_bonds_accepted": 0, "angle_from_the_leaving_atom": 115}, {"atoms": "Si2–F22", "group": "F", "length_ang": 2.22, "bond_order": 0.21, "charge": -0.66, "hydrogen_bonds_accepted": 2, "angle_from_the_leaving_atom": 83}]}, {"point": "intermediate 1", "what": "an adduct", "molecules": "Si₈H₈O₁₃F⁻ + 3 H₂O", "free_energy_at_25_C_kJ_per_mol": {"ωB97M-V": 21.6, "PBE0-D3(BJ)": 31.0, "r²SCAN-D4": 22.4, "LC-ωPBE-D3(BJ)": 29.2, "ωB97M-V in C-PCM": 20.2}, "energy_without_thermal_terms_by_ωB97M-V_kJ_per_mol": -58.9, "centre": "Si2", "centre's_charge": 1.91, "centre's_neighbours": [{"atoms": "Si2–O21", "group": "O(Si), which leaves", "length_ang": 1.679, "bond_order": 0.65, "charge": -1.01, "hydrogen_bonds_accepted": 0}, {"atoms": "Si2–O1", "group": "OH", "length_ang": 1.686, "bond_order": 0.69, "charge": -0.88, "hydrogen_bonds_accepted": 1, "angle_from_the_leaving_atom": 123}, {"atoms": "Si2–O3", "group": "O(Si)", "length_ang": 1.673, "bond_order": 0.65, "charge": -1.01, "hydrogen_bonds_accepted": 0, "angle_from_the_leaving_atom": 118}, {"atoms": "Si2–O20", "group": "O(Si)", "length_ang": 1.73, "bond_order": 0.54, "charge": -1.02, "hydrogen_bonds_accepted": 0, "angle_from_the_leaving_atom": 92}, {"atoms": "Si2–F22", "group": "F", "length_ang": 1.747, "bond_order": 0.47, "charge": -0.63, "hydrogen_bonds_accepted": 1, "angle_from_the_leaving_atom": 88}]}, {"point": "saddle 2", "what": "Between the two ends of its descents, Si2–O21 breaks.", "unstable_mode_per_cm": "176i", "that_mode_mostly_changes": ["Si2–O21"], "free_energy_at_25_C_kJ_per_mol": {"ωB97M-V": 61.9, "PBE0-D3(BJ)": 67.7, "r²SCAN-D4": 55.4, "LC-ωPBE-D3(BJ)": 73.2, "ωB97M-V in C-PCM": 58.1}, "energy_without_thermal_terms_by_ωB97M-V_kJ_per_mol": -15.4, "centre": "Si2", "centre's_charge": 1.95, "centre's_neighbours": [{"atoms": "Si2–O21", "group": "O(Si), which leaves", "length_ang": 2.359, "bond_order": 0.2, "charge": -1.02, "hydrogen_bonds_accepted": 2}, {"atoms": "Si2–O1", "group": "OH", "length_ang": 1.625, "bond_order": 0.79, "charge": -0.89, "hydrogen_bonds_accepted": 1, "angle_from_the_leaving_atom": 83}, {"atoms": "Si2–O3", "group": "O(Si)", "length_ang": 1.629, "bond_order": 0.7, "charge": -1.0, "hydrogen_bonds_accepted": 0, "angle_from_the_leaving_atom": 82}, {"atoms": "Si2–O20", "group": "O(Si)", "length_ang": 1.63, "bond_order": 0.7, "charge": -1.0, "hydrogen_bonds_accepted": 0, "angle_from_the_leaving_atom": 83}, {"atoms": "Si2–F22", "group": "F", "length_ang": 1.655, "bond_order": 0.56, "charge": -0.62, "hydrogen_bonds_accepted": 0, "angle_from_the_leaving_atom": 178}]}, {"point": "the products' complex", "molecules": "Si₈H₈O₁₃F⁻ + 3 H₂O", "free_energy_at_25_C_kJ_per_mol": {"ωB97M-V": 23.4, "PBE0-D3(BJ)": 21.4, "r²SCAN-D4": 13.1, "LC-ωPBE-D3(BJ)": 29.4, "ωB97M-V in C-PCM": 22.8}, "energy_without_thermal_terms_by_ωB97M-V_kJ_per_mol": -45.7, "centre": "Si2", "centre's_charge": 1.95, "centre's_neighbours": [{"atoms": "Si2–O21", "group": "OH(Si), which leaves", "length_ang": 3.506, "bond_order": 0, "charge": -0.92, "hydrogen_bonds_accepted": 1}, {"atoms": "Si2–O1", "group": "O", "length_ang": 1.574, "bond_order": 0.96, "charge": -1.04, "hydrogen_bonds_accepted": 3}, {"atoms": "Si2–O3", "group": "O(Si)", "length_ang": 1.632, "bond_order": 0.68, "charge": -1.02, "hydrogen_bonds_accepted": 0}, {"atoms": "Si2–O20", "group": "O(Si)", "length_ang": 1.635, "bond_order": 0.69, "charge": -1.01, "hydrogen_bonds_accepted": 0}, {"atoms": "Si2–F22", "group": "F", "length_ang": 1.62, "bond_order": 0.61, "charge": -0.59, "hydrogen_bonds_accepted": 0}]}], "barrier": {"at_25_C_kJ_per_mol": {"ωB97M-V": 61.9, "PBE0-D3(BJ)": 67.7, "r²SCAN-D4": 55.4, "LC-ωPBE-D3(BJ)": 73.2, "ωB97M-V in C-PCM": 58.1}, "range_over_the_methods_kJ_per_mol": 17.8, "that_range_as_percent_of_ωB97M-V's_barrier": 29, "by_ωB97M-V_it_runs": "from the separate reactants to saddle 2", "its_parts_by_ωB97M-V_kJ_per_mol": {"energy_in_a_vacuum": -115.3, "the_continuum": 99.9, "zero_point_energy": 13.3, "thermal_enthalpy": -4.3, "minus_T_times_entropy": 68.4}, "the_same_rise_by_the_structures'_B3LYP-D4_kJ_per_mol": 70.2}, "rates": [{"celsius": 25, "barrier_by_ωB97M-V_kJ_per_mol": 61.9, "log10_of_the_rate_per_second_with_1_mol_per_L_of_etchant": {"ωB97M-V": 1.9, "PBE0-D3(BJ)": 0.9, "r²SCAN-D4": 3.1, "LC-ωPBE-D3(BJ)": 0.0, "ωB97M-V in C-PCM": 2.6}, "log10_of_the_dilute_rate_constant_from_the_separate_reactants_by_ωB97M-V_L_per_mol_s": 1.9}, {"celsius": 80, "barrier_by_ωB97M-V_kJ_per_mol": 74.2, "log10_of_the_rate_per_second_with_1_mol_per_L_of_etchant": {"ωB97M-V": 1.9, "PBE0-D3(BJ)": 1.0, "r²SCAN-D4": 2.9, "LC-ωPBE-D3(BJ)": 0.2, "ωB97M-V in C-PCM": 2.5}}], "net_reaction": {"about": "That bond's reaction with the neutral reagent, between separate molecules in the continuum with no explicit water, each at 1 mol/L but for water, which is pure. Against eight measured equilibria, ωB97M-V's net reactions are 28 kJ/mol (109%) too favourable for the four in which HF replaces a borate's OH, and 6 (47%) off on average for the rest. Against the NBS tables (Wagman et al., J. Phys. Chem. Ref. Data 11, Suppl. 2, 1982), ωB97M-V in SMD hydrates a lone HF 14 kJ/mol (43%) too weakly, and a water 4 kJ/mol (16%) too strongly, which by itself makes the side with HF too high.", "smiles": "F + O[Si]12O[SiH]3O[SiH]4O[SiH]5O[SiH](O3)O[SiH](O[SiH](O5)O[SiH](O4)O1)O2 >> O[SiH]1O[SiH]2O[SiH]3O[SiH](O1)O[SiH]1O[SiH](O3)O[SiH](O2)O[Si](O)(F)O1", "free_energy_at_25_C_kJ_per_mol": {"ωB97M-V": -8.3, "PBE0-D3(BJ)": -9.8, "r²SCAN-D4": -15.9, "LC-ωPBE-D3(BJ)": -4.6, "ωB97M-V in C-PCM": -6.9}, "energy_without_thermal_terms_by_ωB97M-V_kJ_per_mol": -45.8}, "starts_in_the_search": 12733, "series": ["SiOH with three bridges to a siloxane cage, in which what changes is the cage", "Si(OH)–O at a corner of the cube Si₈O₁₂, whose other corners bear H with each etchant"], "structures_ang": {"the separate cluster": ["O -2.585 -3.057 -1.117", "Si -1.547 -1.897 -0.668", "O -1.271 -1.941 0.934", "Si -0.601 -1.269 2.260", "O 1.021 -1.266 2.093", "Si 2.337 -0.847 1.224", "O 2.424 0.780 1.140", "Si 1.728 2.200 0.742", "O 0.303 2.332 1.523", "Si -1.209 1.779 1.781", "O -1.126 0.269 2.392", "O -2.009 1.737 0.360", "Si -2.156 1.140 -1.150", "O -0.839 1.555 -2.018", "Si 0.783 1.553 -2.188", "O 1.457 2.229 -0.866", "O 1.303 0.013 -2.320", "Si 1.389 -1.495 -1.704", "O 2.191 -1.449 -0.285", "O -0.125 -2.044 -1.441", "O -2.243 -0.487 -1.066", "H -2.368 -3.989 -0.963", "H -0.978 -2.028 3.448", "H 3.540 -1.378 1.857", "H 2.606 3.305 1.117", "H -1.906 2.657 2.717", "H -3.359 1.670 -1.784", "H 1.159 2.307 -3.380", "H 2.081 -2.377 -2.639"], "the reactants' complex": ["O 2.981 1.386 0.827", "Si 1.425 1.161 0.524", "O 0.726 0.185 1.626", "Si -0.542 -0.560 2.314", "O -1.675 0.557 2.687", "Si -2.688 1.713 2.145", "O -3.692 1.058 1.037", "Si -3.892 0.401 -0.441", "O -3.059 -0.999 -0.524", "Si -1.728 -1.897 -0.259", "O -1.183 -1.623 1.252", "O -0.562 -1.465 -1.326", "Si 0.204 -0.200 -2.039", "O -0.902 0.885 -2.540", "Si -1.960 2.084 -2.219", "O -3.304 1.429 -1.564", "O -1.295 3.120 -1.152", "Si -0.727 3.419 0.349", "O -1.823 2.903 1.442", "O 0.669 2.607 0.561", "O 1.187 0.495 -0.949", "F 4.360 -0.657 0.795", "O 1.869 -3.351 -0.808", "O 3.874 -1.638 -1.566", "O 2.771 -2.579 1.791", "H 3.589 0.553 0.827", "H -0.131 -1.263 3.525", "H -3.465 2.254 3.257", "H -5.310 0.155 -0.688", "H -2.034 -3.315 -0.427", "H 0.973 -0.692 -3.179", "H -2.305 2.790 -3.450", "H -0.499 4.851 0.515", "H 1.043 -2.908 -1.057", "H 2.586 -2.766 -1.162", "H 4.120 -1.254 -0.678", "H 4.675 -2.078 -1.887", "H 3.370 -1.858 1.479", "H 2.356 -2.902 0.964"], "saddle 1": ["O -1.093 -3.328 1.077", "Si -0.488 -1.921 0.491", "O -0.411 -2.403 -1.110", "Si 0.071 -2.153 -2.621", "O -0.740 -0.891 -3.282", "Si -1.244 0.652 -3.187", "O 0.047 1.646 -3.307", "Si 1.552 2.023 -2.806", "O 2.509 0.709 -2.948", "Si 2.881 -0.764 -2.345", "O 1.671 -1.801 -2.670", "O 3.068 -0.634 -0.730", "Si 2.336 -0.545 0.727", "O 1.800 0.990 0.954", "Si 0.985 2.244 0.291", "O 1.499 2.471 -1.239", "O -0.604 1.895 0.285", "Si -1.818 0.879 -0.123", "O -1.975 0.904 -1.752", "O -1.469 -0.618 0.369", "O 1.085 -1.562 0.776", "F -0.685 -1.470 2.655", "O -3.122 -0.664 3.193", "O -2.043 1.912 3.646", "O 0.457 0.612 3.721", "H -1.212 -3.278 2.039", "H -0.168 -3.339 -3.444", "H -2.180 0.941 -4.271", "H 2.086 3.114 -3.617", "H 4.123 -1.236 -2.952", "H 3.306 -0.865 1.772", "H 1.227 3.449 1.081", "H -3.066 1.342 0.477", "H -3.640 -0.744 2.379", "H -2.218 -1.003 2.954", "H -1.116 1.590 3.685", "H -2.549 1.089 3.470", "H 0.059 -0.197 3.297", "H 1.081 0.954 3.063"], "intermediate 1": ["O 1.054 0.241 2.751", "Si -0.321 0.195 1.775", "O -0.669 -1.212 0.940", "Si -0.741 -1.783 -0.568", "O 0.628 -1.535 -1.433", "Si 1.515 -0.523 -2.353", "O 0.525 0.354 -3.311", "Si -0.608 1.489 -3.586", "O -2.059 0.918 -3.102", "Si -2.798 0.261 -1.798", "O -1.988 -1.079 -1.361", "O -2.798 1.343 -0.588", "Si -2.118 2.334 0.521", "O -1.073 3.334 -0.245", "Si 0.114 3.578 -1.333", "O -0.265 2.838 -2.739", "O 1.524 2.957 -0.785", "Si 1.911 1.478 -0.168", "O 2.378 0.501 -1.415", "O 0.588 0.843 0.453", "O -1.433 1.450 1.691", "F -1.210 -0.436 3.140", "O -0.930 -3.163 3.627", "O 2.846 -1.745 1.932", "O 1.251 -3.983 2.068", "H 0.884 -0.041 3.662", "H -0.976 -3.228 -0.521", "H 2.432 -1.300 -3.185", "H -0.660 1.804 -5.012", "H -4.172 -0.085 -2.158", "H -3.167 3.167 1.114", "H 0.275 5.011 -1.571", "H 3.050 1.642 0.739", "H -1.050 -2.214 3.426", "H -0.181 -3.444 3.054", "H 2.270 -0.989 2.188", "H 3.149 -1.547 1.033", "H 0.993 -4.242 1.170", "H 1.829 -3.188 1.953"], "saddle 2": ["O 2.979 1.343 0.584", "Si 1.676 1.110 -0.358", "O 1.395 -0.367 -0.985", "Si 0.596 -1.312 -2.027", "O -0.370 -0.390 -2.969", "Si -1.552 0.718 -3.138", "O -2.928 0.146 -2.475", "Si -3.699 -0.537 -1.209", "O -2.901 -1.887 -0.766", "Si -1.538 -2.508 -0.106", "O -0.324 -2.370 -1.193", "O -1.176 -1.700 1.247", "Si -0.627 -0.363 2.054", "O -1.782 0.798 1.845", "Si -2.903 1.573 0.976", "O -3.722 0.514 0.036", "O -2.178 2.674 0.003", "Si -0.849 2.823 -0.933", "O -1.119 2.090 -2.369", "O 0.381 2.082 -0.175", "O 0.828 0.070 1.582", "F 2.317 1.806 -1.715", "O 4.681 -1.031 0.445", "O 2.640 0.915 3.259", "O 2.378 -2.178 1.526", "H 2.929 1.203 1.561", "H 1.526 -2.060 -2.872", "H -1.767 0.999 -4.555", "H -5.067 -0.877 -1.593", "H -1.755 -3.925 0.184", "H -0.668 -0.714 3.488", "H -3.851 2.263 1.850", "H -0.575 4.241 -1.160", "H 3.915 -1.526 0.816", "H 4.331 -0.124 0.379", "H 3.170 0.161 3.558", "H 1.851 0.513 2.791", "H 1.797 -1.371 1.502", "H 1.964 -2.802 0.912"], "the products' complex": ["O 2.037 -1.203 -1.337", "Si 0.862 -0.438 -2.054", "O -0.590 -0.727 -1.369", "Si -2.196 -0.610 -1.186", "O -2.660 0.931 -1.466", "Si -2.399 2.514 -1.171", "O -2.547 2.789 0.431", "Si -2.094 2.403 1.950", "O -2.488 0.850 2.247", "Si -2.250 -0.734 1.931", "O -2.558 -1.011 0.353", "O -0.711 -1.126 2.276", "Si 0.904 -0.931 2.095", "O 1.196 0.589 1.568", "Si 1.014 2.203 1.545", "O -0.479 2.583 2.087", "O 1.179 2.723 0.011", "Si 0.719 2.648 -1.552", "O -0.890 2.911 -1.643", "O 1.063 1.181 -2.158", "O 1.493 -1.996 1.023", "F 0.711 -0.909 -3.596", "O 4.105 0.265 -0.390", "O -0.013 -4.158 0.126", "O 1.971 -3.906 -1.948", "H 1.728 -1.678 0.073", "H -2.914 -1.501 -2.096", "H -3.374 3.321 -1.901", "H -2.773 3.277 2.902", "H -3.161 -1.534 2.747", "H 1.522 -1.150 3.408", "H 2.013 2.860 2.386", "H 1.422 3.676 -2.316", "H 3.872 0.424 0.536", "H 3.346 -0.265 -0.746", "H -0.857 -3.804 -0.191", "H 0.446 -3.387 0.529", "H 2.087 -2.939 -1.790", "H 1.263 -4.141 -1.313"]}, "run_times": ["search by a learned potential (OrbMol-v2) plus a model of solvation (39 atoms): 1,033 s on 32 vCPUs (AMD EPYC).", "convergence of saddles, with the descents to their ends, by B3LYP-D4 in C-PCM water, in PySCF, 2 runs (39 atoms): 2,416 to 2,465 s each on 32 vCPUs (AMD EPYC).", "relaxation of the lowest candidates by B3LYP-D4 in C-PCM water, in PySCF, 5 runs (29 to 39 atoms): 501 to 2,844 s each on 32 vCPUs (AMD EPYC, Intel Xeon).", "vibrations by B3LYP-D4 in C-PCM water, in PySCF, 19 runs (29 to 39 atoms): 735 to 3,205 s each on 32 vCPUs (AMD EPYC, Intel Xeon).", "def2-TZVPD single points in PySCF, in four functionals in SMD water, and in ωB97M-V also in C-PCM and a vacuum, 5 runs (39 atoms): 1,042 to 1,816 s each on 32 vCPUs (AMD EPYC, Intel Xeon).", "search by a learned potential (OrbMol-v2) plus a model of solvation, 4 runs (10 to 31 atoms): 97 to 826 s each on 16 vCPUs (AMD EPYC, Intel Xeon).", "relaxation of the lowest candidates by B3LYP-D4 in C-PCM water, in PySCF, 2 runs (2 to 10 atoms): 12 to 149 s each on 4 vCPUs (AMD EPYC, Intel Xeon).", "vibrations by B3LYP-D4 in C-PCM water, in PySCF, 2 runs (2 to 10 atoms): 7 to 75 s each on 4 vCPUs (AMD EPYC, Intel Xeon).", "search by a learned potential (OrbMol-v2) plus a model of solvation (2 atoms): 11 s on 4 vCPUs (AMD EPYC).", "def2-TZVPD single points in PySCF, in four functionals in SMD water, and in ωB97M-V also in C-PCM and a vacuum, 2 runs (29 to 31 atoms): 742 to 876 s each on 16 vCPUs (AMD EPYC, Intel Xeon).", "def2-TZVPD single points in PySCF, in four functionals in SMD water, and in ωB97M-V also in C-PCM and a vacuum, 2 runs (2 to 10 atoms): 11 to 136 s each on 4 vCPUs (AMD EPYC, Intel Xeon)."]}